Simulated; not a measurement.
{"formula": "UGeSe", "space_group": "I4/mmm", "property": "altermagnetism and spin splitting", "method": {"name": "r²SCAN", "program": "dft", "known_error": "Its classing of a given order agreed with a second analysis for all 137 antiferromagnets in our tests, so it is as sure as the calculated order and structure."}, "notes": ["These values belong to the calculated collinear order, which may well not be the real one, and another order would have others.", "The values leave out spin–orbit coupling.", "The remaining notes are on the crystal's structure and ground state.", "A partly filled 5f shell has several states in r²SCAN, and a calculation can end in one that is up to 0.1 eV per atom above the lowest, with another gap and another ranking of the magnetic orders. In our tests, r²SCAN's volumes for metals with moments on uranium ran from 4% too small to 7% too large.", "The moments on uranium are the spins alone, without the orbital moment, which opposes the spin and is usually as large or larger. The real moments on uranium, and their order, may be quite different, and in many such metals they vanish.", "DFT can miss strong correlation in the 5f bands of uranium, so the real states at the Fermi level may be quite different.", "r²SCAN can give a metal moments that are too large, or that the real one lacks, and can choose the wrong order."], "caution": "The crystal's structure or ground state is in some doubt; see the notes after the results.", "structure": {"cell": {"a": 3.95, "c": 17.391}, "sites": [["U", "4e", 0, 0, 0.1336], ["Ge", "4c", 0, 0.5, 0], ["Se", "4e", 0, 0, 0.3124]], "relaxed_in": "r²SCAN", "starting_structure": "a measured one from the Crystallography Open Database"}, "values": {"is_altermagnet": false, "largest_spin_moment_within_a_sphere_μB": 2.2}, "measured": ["Measured: ordered moment 0.3 μB (UGeTe type, for U)."], "ground_state": {"method": "r²SCAN", "program": "dft", "energy_above_hull_meV_per_atom": 9, "magnetic_order": "antiferromagnetic", "kind_of_order_is_decided_in_this_method": false}, "notes_on_the_results": {"notes": ["In the calculated order, spins are parallel out to 3.95 Å, and opposed in all of the U–U pairs at 4.65 Å and in all at 4.92 Å. The real crystal's pattern can be another.", "It isn't an altermagnet, since an inversion takes one spin's atoms to the other's, which makes the two spins' bands the same at every k-point. None of the orders that were searched is one.", "The remaining notes are on the crystal's structure and ground state.", "The magnetic order is undecided, since the lowest states are too close to rank with confidence."]}}